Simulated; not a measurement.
{"formula": "TiAl3", "space_group": "Pm-3m", "property": "a calculation that gave no result", "of": {"calculation": "a core-hole calculation", "settings": {"element": "Ti", "functional": "hse06"}}, "method": {"name": "a core-hole calculation in HSE06, for the crystal as relaxed in r²SCAN", "program": "dft"}, "caution": "The crystal's structure or ground state is in some doubt; see the notes after the results.", "structure": {"cell": {"a": 3.956}, "sites": [["Ti", "1a", 0, 0, 0], ["Al", "3c", 0, 0.5, 0.5]], "relaxed_in": "r²SCAN", "starting_structure": "a calculated one from the Materials Cloud three-dimensional crystals database, as copied in the data set Massive Atomic Diversity"}, "ground_state": {"method": "r²SCAN", "program": "dft", "energy_above_hull_meV_per_atom": 33, "magnetic_order": "none"}, "notes_on_the_results": {"notes": ["The DFT code gave no binding energy, since with the hole the supercell's moments or occupations changed by more than it allows for a hole.", "The remaining notes are on the crystal's structure and ground state.", "The crystal lies 33 meV per atom above another structure of this formula, in space group I4/mmm."]}, "run_times": {"this_calculation": ["HSE06 single point (4 atoms, 432 k-points): 18 s on 16 vCPUs (AMD EPYC).", "HSE06 ΔSCF core-level binding energy from a ground state and a spin-polarised core-hole run, with its final state rejected (32 atoms, 54 k-points): 5.8 min on 16 vCPUs (AMD EPYC).", "Together these used 98 vCPU-minutes."]}}